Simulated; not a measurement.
{"formula": "Li3RaP2", "space_group": "C2/m", "property": "refractive index and optical absorption", "method": {"name": "r²SCAN by independent particles, moved to HSE06's gap, without excitons, local fields, phonons or spin–orbit coupling", "program": "dft", "known_error": "In our tests on 54 crystals with direct gaps over 1.2 eV, it missed the refractive index measured below the gap by 3% on average, while Abbe numbers were about a quarter too high, and absorption near the edge was often only half the measured."}, "notes": ["The onsets share the error of HSE06's gap. In our tests on 150 semiconductors to which it gave 1 to 4 eV, HSE06 missed the measured gap by 0.3 eV on average, and was up to about 1 eV too narrow in ionic ones.", "Coordinates of k are in the reciprocal axes of the conventional cell.", "The remaining notes are on the crystal's structure and ground state.", "Nearly all the compounds of Ra from which the hull is built are copies of like elements' compounds, so a missing competing phase is likelier than usual."], "caution": "Some of these results are doubtful; see the notes after them.", "structure": {"cell": {"a": 15.565, "b": 4.41, "c": 7.798, "beta": 113.03}, "sites": [["Li", "4i", 0.0226, 0, 0.3419], ["Li", "4i", 0.3205, 0, 0.5528], ["Li", "4i", 0.4016, 0, 0.315], ["Ra", "4i", 0.1558, 0, 0.0885], ["P", "4i", 0.1677, 0, 0.6414], ["P", "4i", 0.4844, 0, 0.8448]], "relaxed_in": "r²SCAN", "starting_structure": "a guess, made by putting other elements into another crystal's structure, with its cell estimated from like compounds, by learned potentials and a fit to DFT's volumes"}, "values": {"refractive_index_at_long_wavelengths": 2.76, "electronic_permittivity": 7.61, "refractive_index_at_589_nm": 3.09, "refractive_index_at_589_nm_by_polarisation": {"along b": 3.07, "perpendicular to the bc plane": 3.05, "along c": 3.15}, "birefringence_at_long_wavelengths": 0.148, "birefringence_at_589_nm": 0.099, "abbe_number": null, "onset_of_direct_absorption_at_1_per_μm_eV": 1.68, "onset_above_band_gap_eV": 0.62, "onset_of_direct_absorption_at_10_per_μm_eV": 2.64, "direct_absorption_at_589_nm_per_μm": 6.1, "efficiency_of_an_ideal_solar_cell_0.5_μm_thick_by_direct_absorption_percent": 17.6}, "ground_state": {"method": "r²SCAN", "program": "dft", "energy_above_hull_meV_per_atom": 5, "magnetic_order": "none"}, "notes_on_the_results": {"notes": ["Every transition is moved up by 0.31 eV, which makes the least direct gap 1.23 eV, as in HSE06. The band gap in HSE06 is 1.06 eV, and without phonons nothing is absorbed between the two.", "The transition across r²SCAN's least direct gap, at a point near k = (0.66, 0, −0.56), is weak: its Kane energy 2|p|²/m is 0.05 eV, as a mean over polarisations. The first transition at that point whose mean Kane energy is 1 eV or more lies 2.26 eV higher.", "Direct absorption that is under 1 per μm, but can still matter in a thick piece, begins at the least direct gap of 1.23 eV.", "Some polarisation reaches 1 per μm at 1.64 eV, and at 1.82 eV all of them do, a spread of 0.18 eV. The first polarisation lies at 17° from a and the last along c, 49° apart.", "Up to 8 eV, the mean ε₂, smoothed by 0.1 eV, has peaks of 9.7 at 3.5 eV, 10 at 4.4 eV and 10 at 5.2 eV.", "Light of 589 nm lies above the direct gap, so the index there is the real part of a complex one, which we haven't tested and which can change fast with the wavelength. The mean index rises by 0.1901 from 656 to 486 nm, for an Abbe number of 11.0, which doesn't count, since the crystal absorbs at or near those wavelengths.", "Sunlight (AM1.5G) offers 45.3 mA/cm² above the band gap of 1.06 eV, of which a film 500 nm thick on a mirror, with no reflection at its front, absorbs 25.5 by direct transitions. With only the radiative loss of a perfect absorber with that gap, a film's efficiency would be 17.6%.", "The remaining notes are on the crystal's structure and ground state.", "At its size, the gap in r²SCAN is typically 20 to 40% too narrow, by our tests, and can be under half the real one."]}, "run_times": {"this_property": ["HSE06 single point with band energies (12 atoms, 72 k-points, bands at 6 k-points): 29 s on 16 vCPUs (Intel Xeon).", "r²SCAN single point with independent-particle optics, 2 runs (12 atoms, 144 k-points): 24 s (1 k-point for the optics, 28 empty bands) and 10 min (58 empty bands, k·p interpolation between the k-points) on 4 vCPUs (Intel Xeon).", "Together these used 50 vCPU-minutes."]}}